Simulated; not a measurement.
{"formula": "Na2Tl2PdO6", "space_group": "C2/m", "property": "band gap", "method": {"name": "HSE06, without phonons or spin–orbit coupling, but for the values that name the coupling", "program": "dft", "known_error": "We have no test on such crystals, and in our tests on nine compounds of Pd, Pt or Ir without moments, none an oxide, fluoride or chloride, HSE06 missed the measured gap by 0.3 eV on average, either way."}, "notes": ["If this gap lies between the filled and the empty d levels of Pd, excitations within that shell can absorb light far below it.", "The change that spin–orbit coupling makes to the gap is from HSE06 made self-consistent with it.", "Coordinates of k are in the reciprocal axes of the conventional cell."], "values": {"band_gap_eV": 2.74, "gap_type": "indirect", "valence_top_at": "zone-boundary point k = (0, 1, 0)", "conduction_bottom_at": "Γ", "least_direct_gap_eV": 2.87, "least_direct_gap_at": "Γ", "band_gap_with_spin_orbit_eV": 2.74, "least_direct_gap_with_spin_orbit_eV": 2.87}, "structure": {"cell": {"a": 5.751, "b": 9.724, "c": 5.753, "beta": 107.82}, "sites": [["Na", "4g", 0, 0.1584, 0], ["Tl", "4h", 0, 0.3361, 0.5], ["Pd", "2c", 0, 0, 0.5], ["O", "4i", 0.2282, 0, 0.2986], ["O", "8j", 0.2064, 0.1515, 0.7037]], "relaxed_in": "r²SCAN", "starting_structure": "a calculated one from the Alexandria database"}, "ground_state": {"method": "r²SCAN", "program": "dft", "energy_above_hull_meV_per_atom": 37, "band_gap_eV": 1.77, "band_gap_with_spin_orbit_eV": 1.77, "magnetic_order": "none"}, "run_times": {"this_property": ["HSE06 single point with band energies, 2 runs (11 atoms): 12 s (3×3×3 k-mesh, bands at 2 k-points) and 19 s (63 k-points, bands at 7 k-points) on 16 vCPUs (Intel Xeon).", "HSE06+SOC single point with band energies (11 atoms, 3×3×3 k-mesh, bands at 2 k-points): 1.7 min on 16 vCPUs (Intel Xeon).", "Together these used 36 vCPU-minutes."]}}